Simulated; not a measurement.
{"material": "Al0.83Sc0.17N with In on 2.08% of the cation sites, stress-free", "series": ["Wurtzites with 1 In on cation sites, in a cell of 48 formula units, stress-free: the host changes", "Al0.83Sc0.17N with 1 X on cation sites, in a cell of 48 formula units, stress-free: the element X changes", "Al0.83Sc0.17N with n In on cation sites, in a cell of 48 formula units, stress-free: the number n changes"], "method": "Plane-wave PAW DFT in our DFT code, with static nuclei, in a neutral periodic cell of 48 formula units, Al39Sc8InN48. Structures were searched with the learned potential PET-MAD, which also proposed the steps, and relaxed on r²SCAN+rVV10's forces at the k-point (¼, ¼, ¼). Values in r²SCAN, PBEsol and LDA are each relaxed again in that functional, on its own lattice, and HSE06's are single points on the r²SCAN+rVV10 structures. Energies, gaps and charges are taken on four k-points that include Γ, after a search for lower electronic states, which also tries spin in the main method, and in the others if the gap is narrow. A gap is between the last filled and the first empty level there, a defect's included. The smooth cutoff is centred at 570 eV, or 510 eV in HSE06. The cell's size and c/a are free, and it keeps its hexagonal or cubic shape. The cations are in one fixed quasi-random arrangement. Coordinations are Hoppe's effective ones, with their weighted bond lengths. The layered structure is the wurtzite's own cell, relaxed with each column's mean buckling held at zero, so it needn't be a minimum. Rock salt and zinc blende have a quasi-random arrangement of their own. Two cells' levels are lined up by the mean electrostatic potential at their N atoms. There is no vibrational, surface or interface energy.", "known_errors": ["The checks against measurements give mean differences, for r²SCAN+rVV10 unless another method is named. Our marks were set beforehand. A value's is in brackets, and changes between compositions or stresses have to be within 50% of their size, with 80% going the right way.", "The lattice constant a, against AlScN and GaScN films: 0.8% off on 13 values (mark 1%); the changes are 31% off; 9 of 9 go the right way. This met our marks.", "The ratio c/a, against AlScN, AlBN, GaScN and ZnMgO films: 0.9% off on 20 values (mark 1.5%); the changes are 33% off; 12 of 12 go the right way. This met our marks.", "The HSE06 gap, against AlScN, AlBN, AlYN and ZnMgO films: 12% off on 13 values (mark 10%); the changes are 39% off; 7 of 8 go the right way. This missed our marks.", "The dopant's share past which rock salt is lower than wurtzite, against where it first appears in films: 33% off on 4 values (mark 25%). This missed our marks. It's 49% against 35 to 40% in AlScN, 37% against 58% in ZnMgO, and 19% against 30% in AlCrN.", "Other dopants weren't checked, nor the effects of vacancies or strain.", "VASP's r²SCAN+rVV10 differs by 1% on 7 energies (of 339 meV per formula unit on average).", "In undoped crystals, on 33 energies (of 350 meV per formula unit on average), the differences from the RPA are 3% for r²SCAN+rVV10, 5% for r²SCAN, 9% for PBEsol, 6% for LDA and 4% for HSE06.", "A doped cell's stress-free phases are searched twice, the second time harder. So a lower form may remain.", "Another quasi-random arrangement of the dopants changed 36 energies between phases by 5% on average, and 27 meV per formula unit at most."], "energy_over_the_wurtzite_phase_meV_per_formula_unit": {"layered hexagonal (held flat)": {"r²SCAN+rVV10": 157.7, "r²SCAN": 168.3, "PBEsol": 120.3, "LDA": 113.9, "HSE06": 155.8, "methods_agree_on_the_sign": "yes"}, "rock salt": {"r²SCAN+rVV10": 228.1, "r²SCAN": 272.1, "PBEsol": 142.0, "LDA": 124.5, "HSE06": 228.3, "methods_agree_on_the_sign": "yes"}, "zinc blende": {"r²SCAN+rVV10": 70.5, "r²SCAN": 70.3, "PBEsol": 65.3, "LDA": 66.9, "HSE06": 74.7, "methods_agree_on_the_sign": "yes"}}, "lowest_of_these": {"r²SCAN+rVV10": "wurtzite", "r²SCAN": "wurtzite", "PBEsol": "wurtzite", "LDA": "wurtzite", "HSE06": "wurtzite"}, "changes": {"from": "AlN with Sc on 16.7% of the cation sites, stress-free", "the layered hexagonal (held flat) phase's energy over the wurtzite phase's, in meV per formula unit": {"r²SCAN+rVV10": 15.0, "r²SCAN": 15.0, "PBEsol": 15.0, "LDA": 15.9, "HSE06": 15.2, "methods_agree_on_the_sign": "yes"}, "the rock salt phase's energy over the wurtzite phase's, in meV per formula unit": {"r²SCAN+rVV10": 21.7, "r²SCAN": 22.0, "PBEsol": 23.6, "LDA": 24.9, "HSE06": 24.0, "methods_agree_on_the_sign": "yes"}, "the zinc blende phase's energy over the wurtzite phase's, in meV per formula unit": {"r²SCAN+rVV10": -5.6, "r²SCAN": -5.5, "PBEsol": -5.4, "LDA": -5.7, "HSE06": -5.6, "methods_agree_on_the_sign": "yes"}, "the wurtzite phase's gap, in eV": {"r²SCAN+rVV10": -0.02, "r²SCAN": -0.02, "PBEsol": -0.05, "LDA": 0.01, "HSE06": -0.09, "methods_agree_on_the_sign": "too close to tell"}, "the wurtzite phase's last filled and first empty levels, in eV": {"HSE06": [0.02, -0.07]}}, "phases": {"wurtzite": {"search": "PET-MAD relaxed 51 starts, of which 51 kept this phase, and r²SCAN+rVV10 refined 2.", "r²SCAN+rVV10": {"a_A": 3.185, "c_A": 5.026, "c_over_a": 1.578, "mean_u": 0.3859, "least_and_most_buckling_of_a_column_A": [0.36, 0.64], "volume_per_cation_site_A3": 22.08, "by_element": {"Al": {"coordination": 4.0, "bond_A": 1.9, "bader_charge_e": 2.5}, "In": {"coordination": 4.0, "bond_A": 2.1, "bader_charge_e": 1.52}, "Sc": {"coordination": 4.0, "bond_A": 2.063, "bader_charge_e": 1.89}, "N": {"coordination": 3.9, "bond_A": 1.919, "bader_charge_e": -2.37}}}, "r²SCAN": {"a_A": 3.189, "c_A": 5.036}, "PBEsol": {"a_A": 3.192, "c_A": 5.027}, "LDA": {"a_A": 3.167, "c_A": 4.983}, "gap_eV": {"r²SCAN+rVV10": 4.24, "r²SCAN": 4.26, "PBEsol": 3.69, "LDA": 3.74, "HSE06": 5.07}}, "layered hexagonal (held flat)": {"r²SCAN+rVV10": {"a_A": 3.369, "c_A": 4.233, "c_over_a": 1.257, "mean_u": 0.5, "least_and_most_buckling_of_a_column_A": [0.0, 0.0], "volume_per_cation_site_A3": 20.8, "by_element": {"Al": {"coordination": 4.6, "bond_A": 1.964, "bader_charge_e": 2.52}, "In": {"coordination": 4.7, "bond_A": 2.115, "bader_charge_e": 1.66}, "Sc": {"coordination": 4.9, "bond_A": 2.092, "bader_charge_e": 1.88}, "N": {"coordination": 4.6, "bond_A": 1.983, "bader_charge_e": -2.39}}}, "r²SCAN": {"a_A": 3.373, "c_A": 4.24}, "PBEsol": {"a_A": 3.377, "c_A": 4.229}, "LDA": {"a_A": 3.352, "c_A": 4.189}, "gap_eV": {"r²SCAN+rVV10": 2.62, "r²SCAN": 2.63, "PBEsol": 2.2, "LDA": 2.16, "HSE06": 3.52}, "last_filled_and_first_empty_levels'_shifts_from_the_wurtzite_phase_eV": {"HSE06": [1.31, -0.25]}}, "rock salt": {"search": "PET-MAD relaxed 51 starts, of which 51 kept this phase, and r²SCAN+rVV10 refined 2.", "r²SCAN+rVV10": {"a_A": 4.143, "volume_per_cation_site_A3": 17.78, "by_element": {"Al": {"coordination": 5.9, "bond_A": 2.048, "bader_charge_e": 2.53}, "Sc": {"coordination": 5.9, "bond_A": 2.142, "bader_charge_e": 1.9}, "In": {"coordination": 5.9, "bond_A": 2.159, "bader_charge_e": 1.72}, "N": {"coordination": 5.8, "bond_A": 2.063, "bader_charge_e": -2.41}}}, "r²SCAN": {"a_A": 4.148}, "PBEsol": {"a_A": 4.147}, "LDA": {"a_A": 4.113}, "gap_eV": {"r²SCAN+rVV10": 2.63, "r²SCAN": 2.65, "PBEsol": 2.14, "LDA": 2.09, "HSE06": 3.48}, "last_filled_and_first_empty_levels'_shifts_from_the_wurtzite_phase_eV": {"HSE06": [1.06, -0.53]}}, "zinc blende": {"search": "PET-MAD relaxed 51 starts, of which 51 kept this phase, and r²SCAN+rVV10 refined 2.", "r²SCAN+rVV10": {"a_A": 4.46, "volume_per_cation_site_A3": 22.19, "by_element": {"Al": {"coordination": 4.0, "bond_A": 1.902, "bader_charge_e": 2.49}, "Sc": {"coordination": 4.0, "bond_A": 2.061, "bader_charge_e": 1.87}, "In": {"coordination": 4.0, "bond_A": 2.117, "bader_charge_e": 1.48}, "N": {"coordination": 3.9, "bond_A": 1.922, "bader_charge_e": -2.36}}}, "r²SCAN": {"a_A": 4.466}, "PBEsol": {"a_A": 4.467}, "LDA": {"a_A": 4.431}, "gap_eV": {"r²SCAN+rVV10": 3.54, "r²SCAN": 3.57, "PBEsol": 3.02, "LDA": 3.04, "HSE06": 4.27}, "last_filled_and_first_empty_levels'_shifts_from_the_wurtzite_phase_eV": {"HSE06": [-0.13, -0.94]}}}, "r²SCAN+rVV10_structure_of_the_wurtzite_phase": {"cell_A": [[9.555, 0.0, 0.0], [0.0, 11.034, 0.0], [0.0, 0.0, 10.052]], "fractional_positions": {"Al": "0.0019 0.0012 0.0009; 0.1654 0.2472 0.9994; 0.9995 0.1635 0.2500; 0.1639 0.4056 0.2491; 0.9956 0.0004 0.5008; 0.1608 0.2493 0.5006; 0.9986 0.1664 0.7503; 0.1636 0.4105 0.7525; 0.0043 0.4983 0.9926; 0.1635 0.7548 0.9965; 0.1622 0.9242 0.2487; 0.9966 0.4965 0.5109; 0.1603 0.7558 0.5076; 0.9976 0.6670 0.7509; 0.1617 0.9222 0.7536; 0.3304 0.0003 0.0023; 0.4997 0.2508 0.0028; 0.3326 0.1707 0.2479; 0.5035 0.4078 0.2508; 0.5042 0.2464 0.4979; 0.3316 0.1625 0.7519; 0.3308 0.4933 0.0085; 0.4985 0.7518 0.9979; 0.5029 0.9235 0.2521; 0.5071 0.7538 0.5050; 0.4998 0.9191 0.7499; 0.8340 0.2498 0.9973; 0.6678 0.1637 0.2533; 0.6721 0.9993 0.5027; 0.8340 0.2491 0.5038; 0.6682 0.1659 0.7476; 0.8361 0.4164 0.7532; 0.6647 0.4995 0.9973; 0.8379 0.7518 0.9940; 0.8347 0.9230 0.2530; 0.6741 0.5007 0.5061; 0.8328 0.7509 0.5097; 0.6725 0.6704 0.7526; 0.8386 0.9173 0.7488", "In": "0.0005 0.6674 0.2536", "Sc": "0.3318 0.0016 0.4921; 0.5014 0.4105 0.7458; 0.3319 0.6719 0.2397; 0.3300 0.4967 0.4847; 0.3312 0.6684 0.7479; 0.6680 0.0007 0.9940; 0.8346 0.4111 0.2461; 0.6665 0.6713 0.2454", "N": "0.9987 0.0031 0.1907; 0.1639 0.2439 0.1888; 0.9973 0.1645 0.4416; 0.1457 0.4089 0.4369; 0.9991 0.0038 0.6901; 0.1651 0.2461 0.6920; 0.9995 0.1663 0.9399; 0.1685 0.4117 0.9414; 0.0141 0.4903 0.1777; 0.1666 0.7697 0.1805; 0.9984 0.6636 0.4653; 0.1500 0.9134 0.4366; 0.0016 0.4981 0.7003; 0.1525 0.7605 0.6956; 0.0017 0.6650 0.9410; 0.1659 0.9208 0.9424; 0.3332 0.0045 0.1984; 0.5028 0.2445 0.1927; 0.3314 0.1831 0.4359; 0.5192 0.4100 0.4432; 0.3303 0.9980 0.6986; 0.4988 0.2319 0.6852; 0.3338 0.1665 0.9437; 0.4966 0.4162 0.9518; 0.3327 0.4824 0.2032; 0.5003 0.7682 0.1831; 0.3325 0.6838 0.4541; 0.5150 0.9141 0.4407; 0.3204 0.4919 0.6887; 0.5139 0.7569 0.6930; 0.3310 0.6618 0.9613; 0.4863 0.9126 0.9373; 0.6679 0.0024 0.2007; 0.8330 0.2343 0.1860; 0.6706 0.1643 0.4440; 0.8347 0.4153 0.4544; 0.6703 0.9996 0.6969; 0.8337 0.2505 0.6936; 0.6654 0.1805 0.9351; 0.8342 0.4171 0.9446; 0.6554 0.4946 0.1837; 0.8322 0.7681 0.1796; 0.6699 0.6660 0.4536; 0.8342 0.9147 0.4449; 0.6797 0.5070 0.6953; 0.8351 0.7524 0.6975; 0.6672 0.6680 0.9444; 0.8482 0.9133 0.9349"}}, "run_times": ["one phase's search with PET-MAD, and its r²SCAN+rVV10 relaxations in our DFT code, 6 runs (96 atoms): 109 to 195 s each on 8 vCPUs (AMD EPYC).", "one route's r²SCAN+rVV10 relaxations and elastic bands in our DFT code, with starts and steps from PET-MAD (96 atoms): 651 s on 8 vCPUs (AMD EPYC).", "r²SCAN+rVV10 single points in our DFT code, with a search for lower electronic states and Bader charges (96 atoms): 325 s on 16 vCPUs (AMD EPYC).", "the phases, bands and saddle relaxed again in r²SCAN, in our DFT code, with steps from PET-MAD (96 atoms): 380 s on 8 vCPUs (AMD EPYC).", "r²SCAN single points in our DFT code, with a search for lower electronic states (96 atoms): 148 s on 16 vCPUs (AMD EPYC).", "the phases, bands and saddle relaxed again in PBEsol, in our DFT code, with steps from PET-MAD (96 atoms): 283 s on 8 vCPUs (AMD EPYC).", "PBEsol single points in our DFT code, with a search for lower electronic states (96 atoms): 35 s on 16 vCPUs (AMD EPYC).", "the phases, bands and saddle relaxed again in LDA, in our DFT code, with steps from PET-MAD (96 atoms): 229 s on 8 vCPUs (AMD EPYC).", "LDA single points in our DFT code, with a search for lower electronic states (96 atoms): 31 s on 16 vCPUs (AMD EPYC).", "HSE06 single points in our DFT code, with a search for lower electronic states (96 atoms): 31 s on one H200."]}